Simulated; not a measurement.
{"formula": "SrCo2Si2", "space_group": "I4/mmm", "property": "plasma frequency and Fermi velocity", "method": {"name": "r²SCAN", "program": "The DFT code and BoltzTraP2 26.3.1", "known_error": "In our tests on 28 metals, its plasma frequencies missed the measured ones by 13% in the median and were mostly too high, most of all in the magnets Fe and FeSn, at 1.7 and 2.6 times the measured."}, "notes": ["BoltzTraP2 interpolated the bands from 244 irreducible k-points. The sums over the Fermi surface are at 300 K, without spin–orbit coupling. The plasma frequency is Drude's, unscreened. All electrons are taken to have one mean free path λ, which isn't calculated. Correlations that make electrons heavier are left out."], "values": {"plasma_frequency_eV": 3.72, "rms_fermi_velocity_1e5_m_per_s": 5.29, "resistivity_times_mean_free_path_1e-16_ohm_m2": 19.6, "lowest_plasma_frequency_eV": 3.37, "highest_plasma_frequency_eV": 4.33, "resistivity_times_mean_free_path_along_best_axis_1e-16_ohm_m2": 17.1, "resistivity_times_mean_free_path_along_worst_axis_1e-16_ohm_m2": 21.1}, "structure": {"cell": {"a": 3.905, "c": 10.836}, "sites": [["Sr", "2a", 0, 0, 0], ["Co", "4d", 0, 0.5, 0.25], ["Si", "4e", 0, 0, 0.3516]], "relaxed_in": "r²SCAN", "starting_structure": "a calculated one from the Materials Project"}, "ground_state": {"method": "r²SCAN", "program": "dft", "energy_above_hull_meV_per_atom": 0, "magnetic_order": "none"}, "notes_on_the_results": {"notes": ["The plasma frequency is 3.37 eV in the ab plane and 4.33 along c, with a root mean square of 3.72.", "The resistivity times λ is 21.1 × 10⁻¹⁶ Ω m² in the ab plane and 17.1 along c, with a harmonic mean of 19.6."]}, "run_times": {"this_property": ["r²SCAN single point with band energies, 3 runs (5 atoms, 512 k-points): from 10 s (bands at 89 k-points) to 12 s (bands at 320 k-points) on 4 vCPUs, summing to 33 s.", "BoltzTraP2, band interpolation and Boltzmann transport, 2 runs (5 atoms, 6 bands): 6 s (89 irreducible k-points) and 7 s (244 irreducible k-points) on 4 vCPUs (Intel Xeon).", "Together these used 3.1 vCPU-minutes."]}}